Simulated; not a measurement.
{"formula": "KF", "space_group": "Fm-3m", "property": "sound speeds, the Debye temperature, and rough estimates of the thermal conductivity", "method": {"name": "Christoffel's equation for sound, starting from the crystal as relaxed in PBE", "program": "dft", "run_in": "PBE", "by_quantity": ["Debye temperature, longitudinal speed of sound, transverse speed of sound: PBE, from the elastic constants"], "in_general": "The elastic constants, from strained cells in the ground state's own method, give the speeds and the Debye temperature. Cahill's model gives the conductivity of a glass, and Slack's formula a rough one for the crystal, with no scattering calculated and the anharmonicity guessed from Poisson's ratio. In our test on 51 measured crystals, with r²SCAN's elastic constants, Slack's was typically off by a factor of 2.6, either way. The ground state's own program gives the stresses. Our own scripts fit the elastic constants to them, and apply the published formulas."}, "values": {"longitudinal_sound_speed_of_a_polycrystal_in_km/s": 4.6, "shear_sound_speed_of_a_polycrystal_in_km/s": 2.62, "Debye_mean_of_the_sound_speeds_in_km/s": 2.9, "highest_sound_speed_in_any_direction_in_km/s": 4.93, "lowest_sound_speed_in_any_direction_in_km/s": 2.37, "acoustic_impedance_of_a_polycrystal_in_MRayl": 11.1, "Debye_temperature_from_the_elastic_constants_in_K": 318, "least_lattice_thermal_conductivity_at_300_K_by_Cahill's_model_in_W/(m_K)": 0.69, "lattice_thermal_conductivity_at_300_K_by_Slack's_formula_in_W/(m_K)": 7.1}, "structure": {"cell": {"a": 5.421}, "sites": [["K", "4a", 0, 0, 0], ["F", "4b", 0.5, 0.5, 0.5]], "relaxed_in": "PBE", "starting_structure": "a measured one from the Crystallography Open Database"}, "notes_on_the_results": {"notes": ["Sound, from the elastic constants by the DFT code's PBE: in a polycrystal 4.60 km/s lengthwise and 2.62 in shear, from a bulk modulus of 29.0 GPa, a shear modulus of 16.7 GPa and a density of 2.42 g/cm³. Its acoustic impedance is 11.1 MRayl.", "The three waves' speeds in km/s are 4.93, 2.37 and 2.37 along a. Over all directions they range from 2.37 to 4.93.", "Debye temperature: 318 K, from a mean speed of 2.90 km/s, which is over the single crystal's directions and weights the slowest waves most.", "Cahill's model gives 0.69 W/(m K) at 300 K for the conductivity that its lattice would have as a glass, which is roughly the least that it could have.", "Slack's formula gives 7.1 W/(m K) at 300 K, for 2 atoms in the primitive cell and a Grüneisen parameter of 1.55, which is only guessed from Poisson's ratio, 0.26. No scattering of phonons was calculated."]}, "run_times": {"this_calculation": ["PBE relaxation in a fixed cell for the elastic constants, 2 runs (2 atoms, 432 k-points, 1 step): 1 s each on 4 vCPUs (Intel Xeon)."]}}